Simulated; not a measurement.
{"formula": "Sr3CoInO6", "space_group": "R-3c", "property": "relaxed structure and formation energy", "method": {"name": "r²SCAN+U (U = 2.3 eV on Co)", "program": "dft", "known_error": "On oxides and halides with a U in our tests, it missed measured formation enthalpies by 0.03 eV per atom and volumes by 1% on average. Its competing phases and elements may have used any of our builds. Put on one zero, their energies agreed within 0.13 meV per atom in nine of ten, but about one magnetic run in fifty ended in another state."}, "notes": ["A learned potential took the relaxation's first steps, and DFT finished it. No distortion of lower symmetry was looked for, except any that an order of spins or orbitals brings, so the crystal may be unstable against one.", "The hull is built from a list of measured and predicted phases of these elements, in the same method. Most of those were relaxed by a learned potential and then loosely by DFT, which in a few left the potential's cell as it was.", "The energies of the metals with a U, and of O₂, F₂ and Cl₂, each have a shift that is fitted to measured formation enthalpies.", "Our list of phases has no other structure of this formula, so none was compared.", "In a compound of low-spin Fe, Co or Ni without moments, the gap in r²SCAN+U can be too wide as well as too narrow."], "values": {"formation_energy_eV_per_atom": -2.476, "energy_above_hull_meV_per_atom": 0, "band_gap_eV": 3.25, "gap_is_direct": false, "least_direct_gap_eV": 3.28, "density_g_per_cm3": 6.02, "volume_Å3_per_atom": 13.35, "magnetic_order": "none", "dimensions_of_bonding": 3, "is_polar": false, "nearest_neighbours_Å": {"Co–O": 1.96, "In–O": 2.2, "Sr–O": 2.54}, "neighbours": {"Sr": "8 O at 2.54 to 2.68 Å", "Co": "6 O at 1.96 Å [CoO₆ octahedron, angles 86 to 94°]", "In": "6 O at 2.20 Å [distorted InO₆ trigonal prism]", "O": "1 Co at 1.96 Å, 1 In at 2.20 Å (Co–O–In 83°) and 4 Sr at 2.54 to 2.68 Å"}, "shortest_distances_of_other_pairs_Å": {"Co–In": 2.76, "Sr–Co": 3.18, "Sr–In": 3.53, "Sr–Sr": 3.56}, "lowest_mixture_of_other_formulas": [{"formula": "Sr3Co2O6", "space_group": "R-3c", "share_of_atoms": 0.5, "formation_energy_eV_per_atom": -2.286, "structure_is_from": "the Materials Project"}, {"formula": "SrIn2O4", "space_group": "Pnma", "share_of_atoms": 0.318, "formation_energy_eV_per_atom": -2.327, "structure_is_from": "the Materials Project"}, {"formula": "SrO", "space_group": "Fm-3m", "share_of_atoms": 0.182, "formation_energy_eV_per_atom": -3.05, "structure_is_from": "the Materials Project"}], "energy_above_that_mixture_meV_per_atom": -38}, "structure": {"cell": {"a": 9.592, "c": 11.058}, "sites": [["Sr", "18e", 0.3684, 0, 0.25], ["Co", "6b", 0, 0, 0], ["In", "6a", 0, 0, 0.25], ["O", "36f", 0.0208, 0.171, 0.3911]], "relaxed_in": "r²SCAN+U (U = 2.3 eV on Co)", "before_relaxation": {"source": "a guess, made by putting other elements into another crystal's structure, and relaxing or resizing it with learned potentials", "space_group": "R-3c", "cell": {"a": 9.607, "c": 11.068}, "sites": [["Sr", "18e", 0.3689, 0, 0.25], ["Co", "6b", 0, 0, 0], ["In", "6a", 0, 0, 0.25], ["O", "36f", 0.0211, 0.171, 0.3911]]}}, "notes_on_the_results": {"notes": ["Through its 8 O, Sr shares faces with 4 Sr and 2 Co, edges with 4 Sr and 3 In, and corners with 4 Sr, 2 Co and 2 In. Through its 6 O, Co shares faces with 6 Sr and 2 In, and corners with 6 Sr. Through its 6 O, In shares faces with 2 Co, edges with 9 Sr, and corners with 6 Sr.", "The formation energy is relative to fcc Sr (ferromagnetic in r²SCAN, unlike the real metal; the moments lower that metal by about 8 meV per Sr atom), Co's fitted energy, tetragonal In and O₂'s fitted energy.", "The relaxed crystal is itself among the listed phases, one built by analogy with a form of Sr₃InRhO₆.", "This is the lowest state found from six collinear starts. With the two compared states relaxed and with the full k-points, this state lies 622 meV per Co below parallel spins. Of the final runs with clear moments, the lowest is antiferromagnetic, with moments of up to 3.0 μB, and lies 598 meV per Co above the ground state.", "Occupations of the d shells' natural orbitals, out of 1 for each spin, with U = 2.3 eV on Co: Co, 0.99 × 3, 0.34 × 2 in both spins.", "A run that starts from free atoms' orbitals, with high parallel spins, ends instead in another insulating state with moments of 3.0 μB. That lies 81 meV per atom above the lowest state that a search of the orbitals finds, with both on a starting guess that a learned potential had relaxed and DFT hadn't.", "The band gap is indirect, from the zone-boundary point k = (0.5, 0.5, 0) to Γ. The least direct gap lies at the zone-boundary point k = (0.5, 0.5, 0). Here k is in the reciprocal axes of the conventional cell."]}, "run_times": {"relaxation_and_ground_state": ["The learned potential PET-OMat, first guess at the structure, which DFT may not use (22 atoms): 10 s on 4 vCPUs (AMD EPYC).", "r²SCAN+U single point, 6 runs (22 atoms): from 7 s (3×3×3 k-mesh, light settings) to 24 s (32 k-points, spin-polarised) on 4 vCPUs (AMD EPYC), summing to 1.9 min.", "r²SCAN+U single point, 7 runs (spin-polarised): from 9 s (22 atoms, 80 k-points, light settings) to 1.7 min (44 atoms, 40 k-points, light settings) on 16 vCPUs (AMD EPYC), summing to 4.6 min.", "r²SCAN+U search for the lowest filling of the orbitals, 2 runs (22 atoms, 3×3×3 k-mesh, spin-polarised, light settings): 13 to 14 min each on 4 vCPUs (AMD EPYC).", "r²SCAN+U relaxation (22 atoms, 32 k-points, 5 steps): 21 s on 4 vCPUs (AMD EPYC).", "r²SCAN+U relaxation, 2 runs (spin-polarised): 19 s (22 atoms, 32 k-points, 6 steps) and 83 s (44 atoms, 16 k-points, 14 steps) on 16 vCPUs (AMD EPYC).", "r²SCAN+U single point with band energies, 3 runs (22 atoms, 128 k-points): from 12 s (bands at 42 k-points) to 14 s (bands at 37 k-points) on 16 vCPUs (AMD EPYC), summing to 38 s.", "Together these used 3.8 vCPU-hours."]}}